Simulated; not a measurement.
{"formula": "KCa2NpBr8", "space_group": "P2/m", "property": "effective masses", "method": {"name": "r²SCAN+rVV10 without spin–orbit coupling or phonons, as the bare bands' conductivity masses, averaged over each edge's carriers at 300 K", "program": "The DFT code and BoltzTraP2 26.3.1"}, "notes": ["A carrier's mass is the harmonic mean over directions.", "The distance to the next band is the least at one k-point, among the states within 0.1 eV of the edge.", "The moments are held in their order, which a real crystal may have lost at 300 K. Another order, even of nearly the same energy, can halve or double a heavy mass.", "Values are capped at 50 mₑ. A heavier mass is only rough, and the interpolation's noise can make it far too light.", "In reality an actinide's 5f bands are much changed by spin–orbit coupling and by correlation, which are left out, so the figures for any edge that is made of them are only a rough guide.", "The remaining notes are on the crystal's structure and ground state.", "A partly filled 5f shell has several states in r²SCAN, and a calculation can end in one that is up to 0.1 eV per atom above the lowest, with another gap and another ranking of the magnetic orders.", "The ground state's moments on neptunium are the spins alone, without the orbital moments that spin–orbit coupling brings. The real moments on neptunium, and their order, may be quite different, or they may vanish.", "r²SCAN puts the filled 5f levels of neptunium too high and the empty ones too low, so the real gap may be much wider than r²SCAN's, as it was by 1.5 to 2 eV in our tests of three dioxides.", "r²SCAN+rVV10 can choose the wrong magnetic order, or give one to a crystal that really has none."], "caution": "Some of these results are doubtful; see the notes after them.", "values": {"electron_mass_mₑ": "over 50", "electron_masses_by_direction_mₑ": {"along [10−1]": "over 50", "along b": "over 50", "at 2° from [101]": "over 50"}, "electron_density_of_states_mass_mₑ": 18, "effective_density_of_conduction_states_at_300_K_per_cm3": 1.9e+21, "distance_to_the_next_conduction_band_of_its_spin_eV": 0.1, "hole_mass_mₑ": 46, "hole_masses_by_direction_mₑ": {"along [10−1]": 25, "at 3° from [101]": 40, "along b": "over 50"}, "hole_density_of_states_mass_mₑ": 11, "effective_density_of_valence_states_at_300_K_per_cm3": 9.6e+20, "distance_to_the_next_valence_band_of_its_spin_eV": 0.1}, "structure": {"cell": {"a": 6.709, "b": 8.861, "c": 6.966, "beta": 90.25}, "sites": [["K", "1a", 0, 0, 0], ["Ca", "2l", 0.5, 0.2438, 0.5], ["Np", "1b", 0, 0.5, 0], ["Br", "2m", 0.2625, 0, 0.6321], ["Br", "2n", 0.2571, 0.5, 0.656], ["Br", "4o", 0.2598, 0.2733, 0.1567]], "relaxed_in": "r²SCAN+rVV10", "starting_structure": "a calculated one from the Alexandria database"}, "ground_state": {"method": "r²SCAN+rVV10", "program": "dft", "energy_above_hull_meV_per_atom": 65, "magnetic_order": "antiferromagnetic", "kind_of_order_is_decided_in_this_method": false}, "notes_on_the_results": {"notes": ["Electrons: 110 mₑ along [10−1], 2800 along b and 4100 at 2° from [101], with a harmonic mean of 310. Their density-of-states mass, with all bands and valleys, is 18.0 mₑ. At the edge's own wavevector, the next band of its spin lies 0.14 eV higher. Among the states within 0.1 eV of the edge, that vertical distance falls to about 0.10 eV.", "Holes: 25.2 mₑ along [10−1], 40.4 at 3° from [101] and 1600 along b, with a harmonic mean of 46.1. Their density-of-states mass, with all bands and valleys, is 11.4 mₑ. At the edge's own wavevector, the next band of its spin lies 0.14 eV lower. Among the states within 0.1 eV of the edge, that vertical distance falls to about 0.10 eV.", "The gap of these bands, 1.92 eV, is well under HSE06's, 3.82, so their edges may be other states than the real ones, or have other shapes.", "The magnetic cell is twice as large as the crystal's primitive cell. That folds the bands, so the next band can be the same one, brought from another wavevector.", "The remaining notes are on the crystal's structure and ground state.", "The magnetic order is undecided, since the states that were compared may fill their orbitals differently."], "on_the_method": {"known_error": "We have no test on magnets or on bands as narrow as its electrons' and holes', whose masses depend strongly on the functional, and whose real carriers often hop as small polarons."}}, "run_times": {"this_property": ["r²SCAN+rVV10 single point with band energies, 5 runs (24 atoms, 54 k-points, spin-polarised): from 2.5 min to 10 min (both of those: bands at 24 k-points) on 16 vCPUs, summing to 33 min.", "BoltzTraP2, band interpolation and Boltzmann transport (24 atoms, 14 bands, 24 irreducible k-points): 3 s on 4 vCPUs (AMD EPYC).", "Together these used 8.8 vCPU-hours."]}}